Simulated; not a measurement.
{"formula": "HoMnO3", "space_group": "P6_3cm", "property": "relaxed structure and ground state", "method": {"name": "PBE+U (U = 3.9 eV on Mn)", "program": "our DFT code", "in_general": "The crystal is relaxed with density functional theory in our DFT code, a plane-wave PAW code, using PBE+U, with spin. That is PBE, a GGA functional, with Dudarev's U of 2.4 eV on V, 2.8 eV on Cr, 3.9 eV on Mn, 3.5 eV on Fe, 3.32 eV on Co, 6.2 eV on Ni, 4.38 eV on Mo and 6.2 eV on W. DFT starts from a learned potential's guess (PET-MAD or PET-OMat) where that lies near the starting structure, and from the starting structure too where the guess goes far. A few collinear magnetic orders are tried wherever a moment survives, and the relaxation keeps the starting symmetry unless such an order, or an order of the orbitals, lowers it. All this is at 0 K, for perfectly ordered crystals, without zero-point energy, spin–orbit coupling or long-range dispersion forces. Each U acts on the metal's d orbitals, made orthogonal to its neighbours' orbitals. The values are those that Wang et al. use (2021, Sci. Rep. 11, 15496), but we refitted V's, Cr's and Fe's to measured enthalpies, since theirs act on other orbitals and are too strong on these. With a U the d electrons can settle in several states. So where a magnetic ion's electrons have a choice of orbitals, or a magnet has little or no gap, our DFT code searches for the lowest state within the cell. Where its orbitals have less symmetry than the crystal, the atoms are free to follow.", "caveats": ["Holding 4f in the core leaves false steps in formation energy. Beyond La's own error against measurement, our sesquioxides in plain PBE are bound too weakly by 0.5 eV for each Pr, 0.3 for Nd and 0.2 for Sm or Lu, while Gd to Tm lie within 0.1.", "The steps are smaller in halides and alloys. The energy above competing phases mostly cancels these steps. A frozen 4f shell overstates the lanthanides' contraction. In our r²SCAN tests against measured cells, insulators' volumes were typically 2% too large with Pr or Nd and 1 to 2% too small with Dy to Tm, against 0.5% too large with Y, La or Lu.", "The reference energies of O₂, F₂, Cl₂ and each metal with a U, and most values of U, were fitted to measured formation enthalpies, which may have included this crystal's.", "Our PAW files hold the 4f electrons of Ho in the core, as those of a trivalent ion, so its 4f moments and levels are left out unless a method treats that shell by name."]}, "notes": ["Ho is calculated as trivalent, with its 4f electrons held in the core, so their moment and levels are left out. Its PAW file is pslibrary's, regenerated by Quantum ESPRESSO 7.5's atomic code with an added f projector that was set by agreement with VASP."], "caution": "Some of these results are doubtful; see the notes after them.", "values": {"volume_Å3_per_atom": 12.75, "density_g_per_cm3": 6.97, "formation_energy_eV_per_atom": -2.985, "band_gap_eV": 0.0, "magnetic_order_without_4f_moments": "ferromagnetic", "net_spin_moment_without_4f_moments_μB_per_formula_unit": 4.0, "largest_atomic_spin_moment_without_4f_moments_μB": 3.39}, "structure": {"cell": {"a": 6.2, "c": 11.494}, "sites": [["Ho", "2a", 0, 0, 0], ["Ho", "4b", "1/3", "2/3", 0.0435], ["Mn", "6c", 0.3335, 0, 0.2746], ["O", "2a", 0, 0, 0.2994], ["O", "4b", "1/3", "2/3", 0.2536], ["O", "6c", 0.3074, 0, 0.1098], ["O", "6c", 0.3588, 0, 0.4393]], "relaxed_in": "PBE+U (U = 3.9 eV on Mn)", "starting_structure": "a measured one from the Crystallography Open Database", "before_relaxation": {"space_group": "P6_3cm", "cell": {"a": 6.141, "c": 11.412}, "sites": [["Ho", "2a", 0, 0, 0], ["Ho", "4b", "1/3", "2/3", 0.0425], ["Mn", "6c", 0.3224, 0, 0.2731], ["O", "2a", 0, 0, 0.2968], ["O", "4b", "1/3", "2/3", 0.2561], ["O", "6c", 0.3054, 0, 0.1131], ["O", "6c", 0.3567, 0, 0.4405]]}}, "measured": ["Measured at an unlisted temperature: a = 6.141 Å and c = 11.412 Å (Muñoz et al., Chemistry of Materials 13, 1497, 2001; COD 4002323). The relaxed volume is 2.7% larger. In the measured cell, the relaxed fractional coordinates put every atom within 0.08 Å of its measured place."], "notes_on_the_results": {"notes": ["Relaxed HoMnO₃: space group P6_3cm, 30 atoms in the primitive cell, 12.75 Å³ per atom, 6.97 g/cm³", "Neighbours: Ho1 and Ho2 have 7 O at 2.28 to 2.41 Å. Mn has 5 O (2 at 1.90, 2 at 2.08 and 1 at 2.09 Å) [MnO₅ trigonal bipyramid]. O1 and O2 have 3 Mn at 2.08 to 2.09 Å and 1 Ho at 2.31 to 2.41 Å. O3 and O4 have 1 Mn at 1.90 Å and 3 Ho at 2.28 to 2.33 Å. The shortest Ho–Mn distance is 3.31 Å, Mn–Mn 3.58 Å and Ho–Ho 3.58 Å.", "Formation energy: −2.985 eV per atom, from hcp Ho (space group P6_3/mmc), Mn's fitted energy and O₂'s fitted energy.", "Holding 4f in the core leaves false steps in formation energy. Beyond La's own error against measurement, our sesquioxides in plain PBE are bound too weakly by 0.5 eV for each Pr, 0.3 for Nd and 0.2 for Sm or Lu, while Gd to Tm lie within 0.1. The steps are smaller in halides and alloys. The energy above competing phases mostly cancels these steps. A frozen 4f shell overstates the lanthanides' contraction. In our r²SCAN tests against measured cells, insulators' volumes were typically 2% too large with Pr or Nd and 1 to 2% too small with Dy to Tm, against 0.5% too large with Y, La or Lu.", "Magnetism: undecided, since the lowest states are too close to rank with confidence. One has opposed spins and no net moment, and the results here are for another, which is ferromagnetic, with a net moment of 4.00 μB per formula unit (μ₀M = 0.731 T). The moments within atomic spheres, whose radii are about 0.4 of each atom's shortest bond and so grow with it, are Mn 3.39, O2 −0.03, O3 −0.03 μB. Ho's 4f moment is left out, since its 4f electrons are held in the core.", "This is the lowest state found from 13 collinear starts. On the structure relaxed from parallel spins, rougher runs with fewer k-points give the states these energies in meV per Mn, by the share of Mn–Mn pairs that are opposed: parallel, 0; none at 3.58 Å and half at 6.11 Å, +0.8; none at 3.58 Å and all at 6.11 Å, +1.6; 1/3 at 3.58 Å and 1/3 at 6.11 Å, +2.9. With the full k-points, and relaxed only where that promised a gain, the best other state lies 0.7 meV per Mn higher. The list leaves out further states, from +3.4 up.", "Occupations of the d shells' natural orbitals, out of 1 for each spin, with U = 3.9 eV on Mn: Mn, majority 1.00 × 2, 0.99 × 2, 0.56 and minority 0.24, 0.08 × 2, 0.07 × 2.", "These electrons may settle in several states, and this is the lowest that a search found in this cell.", "Band gap (PBE+U): none, as the valence and conduction bands overlap, by at least 0.03 eV. The density of states at the Fermi level, averaged over about 0.1 eV, is under 0.02 per eV per atom. It is a half-metal: the minority spin has a gap of 3.73 eV, with the Fermi level 1.29 eV above the gap's lower edge."]}, "run_times": {"this_calculation": ["The learned potential PET-OMat, first guess at the structure, which DFT may not use (30 atoms): 8 s on 4 vCPUs (AMD EPYC).", "Our DFT code, PBE+U single point, 8 runs (30 atoms, spin-polarised): from 17 s (18 k-points, light settings) to 49 s (100 k-points, light settings) on 4 vCPUs (AMD EPYC), summing to 4.7 min.", "Our DFT code, PBE+U single point, 15 runs (spin-polarised): from 20 s (30 atoms, 75 k-points, light settings) to 3.6 min (60 atoms, 192 k-points) on 16 vCPUs, summing to 18 min.", "Our DFT code, PBE+U single point (30 atoms, 384 k-points, spin-polarised): 3.9 min on 32 vCPUs (Intel Xeon).", "Our DFT code, PBE+U search for the lowest filling of the orbitals, 2 runs (30 atoms, 18 k-points, spin-polarised, light settings): 17 to 40 s each on 4 vCPUs (AMD EPYC).", "Our DFT code, PBE+U relaxation, 3 runs (30 atoms, spin-polarised): from 3.0 min (32 k-points, 5 steps) to 8.4 min (144 k-points, 5 steps) on 16 vCPUs, summing to 15 min.", "Our DFT code, PBE+U single point with band energies, 5 runs (30 atoms, 384 k-points, spin-polarised): from 62 s (bands at 20 k-points) to 5.1 min (bands at 189 k-points) on 16 vCPUs, summing to 12 min.", "Together these used 15 vCPU-hours."]}}